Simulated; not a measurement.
{"formula": "SrSn4Se5", "space_group": "Immm", "property": "dielectric response", "method": {"name": "r²SCAN perturbation theory for the field, and r²SCAN+rVV10 finite displacements for the vibrations, at 0 K", "program": "dft", "known_error": "In our tests against measurements, in r²SCAN, electronic permittivities of main-group and closed-shell compounds were typically 4% too high (65 crystals)."}, "notes": ["The indices and the reflectance, at normal incidence, hold well below the gap and above the vibrations, and the polarisability is by Clausius and Mossotti's relation. A single permittivity is a mean over directions, and the single index and the reflectance follow from the mean electronic permittivity. The principal indices are listed lowest first, and the birefringence is their spread.", "Tensors have x along a and y in the plane of a and b, and a Born tensor is that of the atom at its site's listed position, with a row for each direction of the field. An element's sites are numbered in the structure's order.", "The listed frequencies are harmonic, at Γ and transverse, with each degenerate set given once, and a negative one is imaginary. Stability away from Γ wasn't calculated.", "The values leave out spin–orbit coupling."], "caution": "Some of these results are doubtful; see the notes after them.", "structure": {"cell": {"a": 4.279, "b": 6.045, "c": 21.45}, "sites": [["Sr", "2a", 0, 0, 0], ["Sn", "4i", 0, 0, 0.202], ["Sn", "4i", 0, 0, 0.3991], ["Se", "2d", 0.5, 0, 0.5], ["Se", "4j", 0.5, 0, 0.1039], ["Se", "4j", 0.5, 0, 0.3014]], "relaxed_in": "r²SCAN+rVV10", "starting_structure": "a calculated one from the Alexandria database"}, "values": {"static_permittivity": null, "electronic_permittivity": 22.6, "ionic_permittivity": null, "refractive_index": 4.75, "principal_refractive_indices": [4.272, 4.489, 5.409], "birefringence": 1.137, "reflectance_below_the_gap": 0.425, "electronic_polarisability_Å3_per_formula_unit": 58.1, "static_permittivity_tensor": null, "electronic_permittivity_tensor": [[20.2, 0, 0], [0, 29.3, 0], [0, 0, 18.3]], "born_charges_e": [{"site": "Sr", "mean": 2.34, "tensor": [[1.93, 0, 0], [0, 1.76, 0], [0, 0, 3.34]]}, {"site": "Sn1", "mean": 4.98, "tensor": [[5.28, 0, 0], [0, 5.66, 0], [0, 0, 3.99]]}, {"site": "Sn2", "mean": 5.62, "tensor": [[5.78, 0, 0], [0, 5.87, 0], [0, 0, 5.21]]}, {"site": "Se1", "mean": -4.14, "tensor": [[-5.63, 0, 0], [0, -1.34, 0], [0, 0, -5.46]]}, {"site": "Se2", "mean": -4.68, "tensor": [[-3.97, 0, 0], [0, -6.11, 0], [0, 0, -3.97]]}, {"site": "Se3", "mean": -5.01, "tensor": [[-5.24, 0, 0], [0, -5.62, 0], [0, 0, -4.18]]}], "infrared_active_frequencies_cm-1": [-49, -30, 32, 51, 51, 55, 70, 76, 78, 111, 111, 136, 139, 156, 185], "permittivity_that_each_adds": null, "other_optical_frequencies_cm-1": [-36, -19, 45, 48, 54, 73, 78, 92, 100, 115, 121, 161], "highest_polar_longitudinal_frequency_cm-1": 188}, "ground_state": {"method": "r²SCAN+rVV10", "program": "dft", "energy_above_hull_meV_per_atom": 53, "magnetic_order": "none"}, "notes_on_the_results": {"notes": ["The least direct gap is only 0.35 eV in r²SCAN+rVV10, whose gaps are usually too narrow, so the electronic permittivity and the figures that grow with it may be too large. In our tests r²SCAN's ε∞ was 7% above measurement in GaAs, but 29% in Cu₂O, whose band edge has d states.", "The static permittivity is too unsure to count as a result. A vibration at Γ is imaginary, at 49i cm⁻¹, so in r²SCAN+rVV10 the crystal would distort, unless zero-point motion or heat holds it. The ions' response holds only at a minimum. Moving the atoms along the vibration at 49i cm⁻¹ would lower the space group to Imm2. From the electrons and the real vibrations alone, the static permittivity would be 25.5 along a, 119 along b and 143 along c, with a mean of 96.0. That leaves out a polar vibration that came out imaginary or at zero, so a real crystal's value may be far higher for a field along that vibration's dipole.", "The lowest optical vibration's kinetic energy is 62% Se and 38% Sn, and the highest one's 55% Se and 45% Sr.", "By site, the lowest vibration's kinetic energy is 55% Se2 and 35% Sn2.", "With so narrow a gap the electronic permittivity can be far off.", "The structure's symmetry forbids piezoelectricity.", "The remaining notes are on the crystal's structure and ground state.", "In r²SCAN+rVV10, a gap as narrow as this crystal's is often half the real one, or less."]}, "run_times": {"this_property": ["r²SCAN+rVV10 finite-difference Γ-point phonons with their ground state (10 atoms, 200 k-points): 3.2 min on 16 vCPUs (Intel Xeon).", "r²SCAN DFPT permittivity and Born charges with their ground state (10 atoms, 200 k-points, 1,350-point k-mesh for the density and further k-points of its own for the field's response): 4.5 min on 16 vCPUs (Intel Xeon).", "Together these used 2.0 vCPU-hours."]}}